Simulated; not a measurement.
{"formula": "YAu2Si2", "space_group": "I4/mmm", "property": "electron–phonon coupling and superconductivity", "method": {"name": "Harmonic phonons and their coupling to the electrons by linear response in r²SCAN, without spin–orbit coupling, and then the isotropic Eliashberg equations, with an assumed μ* of 0.13, the conventional value (arXiv:cond-mat/9604124), which we take at the phonons' root mean square energy", "program": "dft", "known_error": "In our tests on 39 superconductors it gave 0.3 to 5.5 times the measured transition temperature, and typically 1.3 times, on 20 its λ was typically 1.5 times the value inferred from experiment, and a few metals that hardly superconduct, or don't, got transitions of up to 12 K."}, "notes": ["The mesh of phonons stands for a supercell 12 Å wide. The electrons' smearing of 0.4 eV, with which the phonons were calculated, can hide a weak charge-density wave. For the sums over the Fermi surface, the phonons and their coupling were interpolated onto a much denser mesh.", "Spin–orbit coupling is left out, which may matter with Au.", "A transition temperature of zero means that none was found down to 0.1 K.", "Our own script gets the gap at 0 K, which is Δ and not 2Δ, from the isotropic transition by Mitrović's fit, the coherence length from that gap, and the penetration depth from λ and the plasma energy, as means over directions for a crystal without defects."], "caution": "Some of these results are doubtful; see the notes after them.", "values": {"electron_phonon_coupling_lambda": 0.39, "lambda_by_the_element_that_moves": {"Y": 0.09, "Au": 0.2, "Si": 0.1}, "three_lowest_branches_share_of_lambda_percent": 27, "most_strongly_coupled_share_of_the_zone_that_gives_half_of_lambda_percent": 41, "superconducting_temperature_K": 0.17, "superconducting_temperature_at_other_mu_star_K": {"0.10": 0.41, "0.16": 0}, "superconducting_temperature_anisotropic_K": 0.19, "superconducting_temperature_by_mcmillans_formula_K": 0.2, "superconducting_temperature_by_allen_and_dynes_formula_K": 0.2, "superconducting_gap_meV": 0.025, "london_penetration_depth_nm": 46, "coherence_length_nm": 5100, "sommerfeld_coefficient_with_phonon_enhancement_mJ_per_K2_per_mol_of_formula_units": 4.0, "states_of_both_spins_at_fermi_level_per_eV_per_atom": 0.25, "plasma_energy_eV": 5.0, "root_mean_square_fermi_speed_1e6_m_per_s": 0.84, "coupling_weighted_logarithmic_mean_phonon_energy_meV": 13, "coupling_weighted_root_mean_square_phonon_energy_meV": 20, "lambda_times_mean_square_phonon_energy_meV2": 150, "phonon_energy_below_which_half_of_lambda_lies_meV": 12, "highest_phonon_energy_meV": 60}, "structure": {"cell": {"a": 4.248, "c": 10.182}, "sites": [["Y", "2a", 0, 0, 0], ["Au", "4d", 0, 0.5, 0.25], ["Si", "4e", 0, 0, 0.3875]], "relaxed_in": "r²SCAN", "starting_structure": "a calculated one from the Materials Project"}, "ground_state": {"method": "r²SCAN", "program": "dft", "energy_above_hull_meV_per_atom": 7, "magnetic_order": "none"}, "notes_on_the_results": {"notes": ["The density of states is averaged over much less than 0.1 eV, and a mean over that range differs from it.", "The anisotropic transition temperature is from equations that let the gap vary over the Fermi surface, and follow the density of states away from the Fermi level. At a quarter of that temperature, the middle 90% of the states at the Fermi level have gaps of 0.022 to 0.036 meV, a spread of 51% of their mean. With a transition under 1 K, that spread is unsure, and isn't among the values.", "With an eighth of the points on the mesh for the Fermi surface, λ comes out 7% lower, and the transition 0.2 K lower. That is usually mostly the coarser mesh's own error, and no error bar. The density of states on the mesh for the Fermi surface is 4% below the converged one, so λ is probably about as much too low. The figure that is given for the states at the Fermi level is the converged one, and not the mesh's. The phonons' own mesh wasn't refined. At q = (0.5, 0, 0.5) in the reciprocal axes of the cell that is given, where a distortion would double the primitive cell, the phonons are merely interpolated, so an instability there could be missed."]}, "run_times": {"this_property": ["r²SCAN single point, 2 runs (5 atoms): 3 s (128 k-points) and 7 s (972 k-points) on 4 vCPUs.", "r²SCAN relaxation (5 atoms, 400 k-points, 2 steps): 7 s on 4 vCPUs (Intel Xeon 6975P-C).", "r²SCAN DFPT electron–phonon coupling with its ground state, Boltzmann resistivity and Eliashberg equations (5 atoms, 432 k-points, 16-point q-mesh, 8,192-point fine k- and q-mesh): 34 min on 16 vCPUs (AMD EPYC).", "Together these used 9.0 vCPU-hours."]}}